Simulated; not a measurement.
{"formula": "CaMn6Ge6", "space_group": "P6/mmm", "property": "relaxed structure and formation energy", "method": {"name": "r²SCAN", "program": "dft", "known_error": "On magnetic metals in our tests, it missed measured formation enthalpies by 0.08 eV per atom and volumes by 2% on average. Its competing phases and elements may have used any of our builds. Put on one zero, their energies agreed within 0.13 meV per atom in nine of ten, but about one magnetic run in fifty ended in another state."}, "notes": ["A learned potential took the relaxation's first steps, and DFT finished it. No distortion of lower symmetry was looked for, except any that an order of spins or orbitals brings, so the crystal may be unstable against one.", "The hull is built from a list of measured and predicted phases of these elements, in the same method. Most of those were relaxed by a learned potential and then loosely by DFT, which in a few left the potential's cell as it was.", "In our tests the cohesive energies of 22 transition metals missed by 0.4 eV per atom on average, and a compound carries its elements' errors in proportion.", "The states at the Fermi level are averaged over about 0.1 eV.", "A label such as Ge1 counts that element's sites, in the structure's order.", "The formation energy is relative to fcc Ca, antiferromagnetic δ-Mn (lower in r²SCAN than its usual form) and diamond Ge.", "r²SCAN can give a metal moments that are too large, or that the real one lacks, and can choose the wrong order."], "caution": "Some of these results are doubtful; see the notes after them.", "structure": {"cell": {"a": 5.194, "c": 8.162}, "sites": [["Ca", "1a", 0, 0, 0], ["Mn", "6i", 0.5, 0, 0.2525], ["Ge", "2c", "1/3", "2/3", 0], ["Ge", "2d", "1/3", "2/3", 0.5], ["Ge", "2e", 0, 0, 0.3431]], "relaxed_in": "r²SCAN", "before_relaxation": {"source": "a calculated one, made by putting other elements into a structure from the Materials Project or the Crystallography Open Database and relaxing it with the learned potential PET-OMat", "space_group": "P6/mmm", "cell": {"a": 5.176, "c": 8.108}, "sites": [["Ca", "1a", 0, 0, 0], ["Mn", "6i", 0.5, 0, 0.2518], ["Ge", "2c", "1/3", "2/3", 0], ["Ge", "2d", "1/3", "2/3", 0.5], ["Ge", "2e", 0, 0, 0.3431]]}}, "values": {"formation_energy_eV_per_atom": -0.205, "energy_above_hull_meV_per_atom": 88, "cohesive_energy_eV_per_atom": 3.65, "band_gap_eV": 0.0, "states_at_fermi_level_per_eV_per_atom": 0.39, "unenhanced_sommerfeld_coefficient_mJ_per_K2_per_mol_of_atoms": 0.91, "density_g_per_cm3": 7.01, "volume_Å3_per_atom": 14.67, "magnetic_order": "ferromagnetic", "kind_of_order_is_decided_in_this_method": false, "net_moment_μB_per_formula_unit": 13.73, "dimensions_of_bonding": 3, "is_polar": false, "nearest_neighbours_Å": {"Mn–Ge": 2.52, "Ge–Ge": 2.56, "Ca–Ge": 2.8}, "neighbours": {"Ca": "8 Ge (2 at 2.80 and 6 at 3.00 Å) and 12 Mn at 3.32 Å", "Mn": "6 Ge (2 at 2.52, 2 at 2.55 and 2 at 2.70 Å), 4 Mn at 2.60 Å and 2 Ca at 3.32 Å", "Ge1": "6 Mn at 2.55 Å, 3 Ca at 3.00 Å and 3 Ge at 3.00 Å", "Ge2": "6 Mn at 2.52 Å and 3 Ge at 3.00 Å", "Ge3": "1 Ge at 2.56 Å, 6 Mn at 2.70 Å and 1 Ca at 2.80 Å"}, "lowest_mixture_of_other_formulas": [{"formula": "Mn5Ge3", "space_group": "P6_3/mcm", "share_of_atoms": 0.492, "formation_energy_eV_per_atom": -0.193, "structure_is_from": "the Materials Project"}, {"formula": "CaMn2Ge2", "space_group": "I4/mmm", "share_of_atoms": 0.385, "formation_energy_eV_per_atom": -0.516, "structure_is_from": "the Materials Project"}, {"formula": "Ge", "share_of_atoms": 0.123}], "energy_above_that_mixture_meV_per_atom": 88}, "notes_on_the_results": {"notes": ["Another structure of this formula, one from Alexandria in space group Immm, lies 16 meV per atom below the crystal. That structure has a formation energy of −0.222 eV per atom and 15.8 Å³ per atom, and is listed with 13 atoms in its primitive cell. On its own mesh of k-points, that structure's gap is zero in r²SCAN.", "The relaxed crystal is itself among the listed phases, one built by analogy with a form of MgMn₆Ge₆.", "The magnetic order is undecided, since the lowest states are too close to rank with confidence."]}, "run_times": {"relaxation_and_ground_state": ["The learned potential PET-OMat, first guess at the structure, which DFT may not use (13 atoms): 7 s on 4 vCPUs (Intel Xeon).", "r²SCAN single point, 8 runs (13 atoms): from 12 s (75 k-points, spin-polarised) to 31 s (320 k-points, spin-polarised, light settings) on 4 vCPUs (AMD EPYC), summing to 3.1 min.", "r²SCAN single point, 18 runs (spin-polarised): from 10 s (13 atoms, 8×8×8 k-mesh, light settings) to 49 s (26 atoms, 256 k-points, light settings) on 16 vCPUs (AMD EPYC), summing to 6.7 min.", "r²SCAN relaxation, 6 runs (spin-polarised): from 14 s (13 atoms, 245 k-points, 6 steps) to 53 s (26 atoms, 147 k-points, 6 steps) on 16 vCPUs (AMD EPYC), summing to 2.7 min.", "r²SCAN single point with band energies (13 atoms, 600 k-points, bands at 125 k-points, spin-polarised): 30 s on 16 vCPUs (AMD EPYC).", "Together these used 2.9 vCPU-hours."]}}